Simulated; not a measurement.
{"formula": "Tl2CdBr8", "space_group": "C2/m", "property": "orbital make-up of the electronic states", "method": {"name": "r²SCAN+rVV10, with Löwdin's projections of the states", "program": "our DFT code", "known_error": "In our tests on 61 crystals, our DFT code and VASP agreed within 0.05 eV on a centre and 1 point on a share nine times in ten, but another choice of orbitals often changes a share by 10 to 60% of itself, and typically moves a centre by 0.1 eV, or by 0.3 for an early metal's d and 0.7 for a metal's p."}, "notes": ["Our DFT code projects the states on free atoms' orbitals, made orthogonal by Löwdin's method, and our own script averages over energy, so counts and shares are approximate.", "A shell's centre is the mean energy of the middle 80% of its filled states, over all its element's atoms, and its marks are the means around their 10% and 90% points. Its count includes its share of the bonds, so a formally empty shell has one too.", "In our tests against measurement (in arXiv:1505.05245 and arXiv:2007.11150), r²SCAN put the d states of Zn and Cd 1.6 to 3.2 eV too high.", "Energies are from the valence-band top, and states are counted down to −17 eV. A shell may have gaps between its marks, so its centre is a mean and needn't be a level. Weight in a distant band can pull a mark far out, and the centre too.", "The shares of the highest filled and the lowest empty state are means over any states that are degenerate with them. Those within 0.3 eV can differ, since a flatter band nearby can outweigh that state.", "The rest of the states lies in shells that aren't named, such as most elements' outer s, or in no orbital, as between the atoms. Most metals' empty p shells aren't projected on, so their neighbours' counts and shares take in part of that weight.", "These states are calculated without spin–orbit coupling, which would split Br 4p and Tl 6p.", "The remaining notes are on the crystal's structure and ground state.", "The gap of a halide in r²SCAN+rVV10 is typically 25 to 35% too narrow, by our tests."], "caution": "The crystal's structure or ground state is in some doubt; see the notes after the results.", "values": {"filled_shells": {"Tl 6s": {"electrons_per_atom": 1.2, "centre_eV": -5.94, "lower_mark_eV": -12.1, "upper_mark_eV": -5.2}, "Tl 6p": {"electrons_per_atom": 1.4, "centre_eV": null, "lower_mark_eV": null, "upper_mark_eV": -1.5}, "Cd 4d": {"electrons_per_atom": 10.0, "centre_eV": -7.27, "lower_mark_eV": -7.3, "upper_mark_eV": -7.1}, "Br 4p": {"electrons_per_atom": 5.3, "centre_eV": -1.37, "lower_mark_eV": -3.5, "upper_mark_eV": -0.3}}, "shares_within_0.3_eV_of_the_valence_band_top_percent": {"Br 4p": 98, "the rest": 1}, "shares_within_0.3_eV_of_the_conduction_band_bottom_percent": {"Br 4p": 53, "Tl 6s": 40, "Tl 6p": 1, "the rest": 6}, "shares_of_the_highest_filled_state_percent": {"Br 4p": 99, "the rest": 1}, "shares_of_the_lowest_empty_state_percent": {"Br 4p": 51, "Tl 6s": 41, "the rest": 8}}, "structure": {"cell": {"a": 14.111, "b": 7.842, "c": 6.628, "beta": 86.38}, "sites": [["Tl", "4i", 0.1792, 0, 0.3896], ["Cd", "2a", 0, 0, 0], ["Br", "4i", 0.1792, 0, 0.784], ["Br", "4i", 0.3528, 0, 0.2667], ["Br", "8j", 0.0751, 0.2454, 0.2449]], "relaxed_in": "r²SCAN+rVV10", "starting_structure": "a calculated one from the Alexandria database"}, "ground_state": {"method": "r²SCAN+rVV10", "program": "our DFT code", "energy_above_hull_meV_per_atom": 49, "magnetic_order": "none"}, "notes_on_the_results": {"notes": ["Part of Tl 6p lies far down, among the s bands, which pull its lower mark down to −14.2 eV, and can pull its centre too, which comes out at −5.63 eV, so neither is given as a value.", "The remaining notes are on the crystal's structure and ground state.", "The crystal's relaxation moved far from the starting structure."]}, "run_times": {"this_property": ["Our DFT code, r²SCAN+rVV10 single point with density of states (11 atoms, 4×4×4 k-mesh, 576-point k-mesh for the density of states): 55 s on 16 vCPUs (Intel Xeon)."]}}